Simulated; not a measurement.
{"formula": "Cs2IrF6", "space_group": "P-3m1", "property": "band gap and magnetic moments under pressure", "method": {"name": "r²SCAN, from cells of slightly less and more volume with the shape and atoms relaxed, at 0 K", "program": "The DFT code (and the DFT code for the ground state's spin–orbit coupling)", "known_error": "In our tests of r²SCAN on nine mostly stiff crystals without moments, the gap's dE/d ln V was on average 1.0 eV from the measured one and its dE/dP 7 meV per GPa, though a soft crystal's error per GPa can be many times that, and those tests say nothing of a magnet's slopes."}, "notes": ["The slopes leave out spin–orbit coupling, which can change them.", "The remaining notes are on the crystal's structure and ground state.", "The magnetic orders were compared without spin–orbit coupling, which is strong on Ir, and can change which is lowest.", "r²SCAN can choose the wrong magnetic order, or give one to a crystal that really has none."], "caution": "Some of these results are doubtful; see the notes after them.", "structure": {"cell": {"a": 6.237, "c": 4.991}, "sites": [["Cs", "2d", "1/3", "2/3", 0.2925], ["Ir", "1a", 0, 0, 0], ["F", "6i", 0.1504, 0.8496, 0.7835]], "relaxed_in": "r²SCAN", "starting_structure": "a measured one from the Crystallography Open Database"}, "values": {"gap_slope_with_pressure_meV_per_GPa": -5.0, "gap_slope_with_log_volume_eV": 0.12, "least_direct_gap_slope_with_log_volume_eV": 0.09, "log_moment_slope_with_log_volume": 0.03, "hydrostatic_bulk_modulus_GPa": 24.6}, "ground_state": {"method": "r²SCAN", "program": "The DFT code, and the DFT code for spin–orbit coupling, in r²SCAN's locally collinear form", "energy_above_hull_meV_per_atom": 0, "band_gap_eV": 0.6, "band_gap_with_spin_orbit_eV": 0.83, "magnetic_order": "antiferromagnetic", "kind_of_order_is_decided_in_this_method": false}, "notes_on_the_results": {"notes": ["With 2% less and more volume (steps of 0.02 in ln V), and the shape and atoms relaxed, in the same magnetic order, the pressure changes by +0.52 and −0.46 GPa, which is a bulk modulus of 24.6 GPa. Each 1% of volume changes a by 0.23% and c by 0.55%.", "The r²SCAN gap changes by −2 meV when squeezed and by +2 meV when stretched, so dE/d ln V is 0.12 eV and dE/dP is −5.0 meV per GPa.", "The least direct gap changes by −2 meV when squeezed and by +2 meV when stretched, so its dE/d ln V is 0.09 eV and its dE/dP is −3.8 meV per GPa.", "The integral of the spin density's size, which is 0.12 μB per atom, changes by −0.05% when squeezed and by +0.06% when stretched, so d ln m/d ln V is 0.03.", "A slope of under 1 eV in the volume is within the method's error, so even its sign is unsure.", "The remaining notes are on the crystal's structure and ground state.", "The magnetic order is undecided, since the lowest states are too close to rank with confidence.", "The gap depends on the order: in r²SCAN and on the same k-points, another state, with a net moment of 1.0 μB per formula unit, has a gap that is 0.06 eV narrower.", "Without a U, the gap in r²SCAN of a compound with moments on an open d shell can be several times too narrow.", "Spin–orbit coupling takes the ground state's largest spin moment from 0.53 to 0.05 μB.", "The two runs' gaps are 0.86 eV with the coupling and 0.63 eV without it, and the gap that is given adds that change to the ground state's own.", "With spin–orbit coupling, Ir's spin density can point many ways within each atom, and r²SCAN has no unique form for that. The run with it takes the locally collinear form, which follows the spin's direction at each point. The gap and Ir's spin can depend strongly on that choice, and on the code. The projected form, which is the DFT code's default and takes only the spin along one axis, tends to give narrower gaps, and the multicollinear form wider ones. None is known to be the most accurate."]}, "run_times": {"this_property": ["r²SCAN relaxation in a fixed cell, 5 runs (18 atoms, 144 k-points, spin-polarised): from 14 s (1 step) to 30 s (4 steps) on 16 vCPUs (AMD EPYC), summing to 1.7 min.", "r²SCAN single point with band energies, 3 runs (18 atoms, 144 k-points, bands at 43 k-points, spin-polarised): 14 to 17 s each on 16 vCPUs (AMD EPYC), summing to 47 s.", "Together these used 39 vCPU-minutes."]}}